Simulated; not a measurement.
{"formula": "Ir2ZnGa2", "space_group": "P4/mbm", "property": "plasma frequency and Fermi velocity", "method": {"name": "r²SCAN", "program": "The DFT code and BoltzTraP2 26.3.1", "known_error": "In our tests on 28 metals, its plasma frequencies missed the measured ones by 13% in the median and were mostly too high, most of all in the magnets Fe and FeSn, at 1.7 and 2.6 times the measured."}, "notes": ["BoltzTraP2 interpolated the bands from 345 irreducible k-points. The sums over the Fermi surface are at 300 K, without spin–orbit coupling. The plasma frequency is Drude's, unscreened. All electrons are taken to have one mean free path λ, which isn't calculated. Correlations that make electrons heavier are left out."], "values": {"plasma_frequency_eV": 5.35, "rms_fermi_velocity_1e5_m_per_s": 7.87, "resistivity_times_mean_free_path_1e-16_ohm_m2": 14.0, "lowest_plasma_frequency_eV": 4.73, "highest_plasma_frequency_eV": 5.63, "resistivity_times_mean_free_path_along_best_axis_1e-16_ohm_m2": 13.3, "resistivity_times_mean_free_path_along_worst_axis_1e-16_ohm_m2": 15.9}, "structure": {"cell": {"a": 7.093, "c": 2.955}, "sites": [["Ir", "4g", 0.1533, 0.6533, 0], ["Zn", "2a", 0, 0, 0], ["Ga", "4h", 0.3545, 0.8545, 0.5]], "relaxed_in": "r²SCAN", "starting_structure": "a calculated one from the Alexandria database"}, "ground_state": {"method": "r²SCAN", "program": "dft", "energy_above_hull_meV_per_atom": 66, "magnetic_order": "none"}, "notes_on_the_results": {"notes": ["The plasma frequency is 5.63 eV in the ab plane and 4.73 along c, with a root mean square of 5.35. On their own k-mesh, these sums have 0.26 states per eV and atom at the Fermi level.", "The resistivity times λ is 13.3 × 10⁻¹⁶ Ω m² in the ab plane and 15.9 along c, with a harmonic mean of 14.0."]}, "run_times": {"this_property": ["r²SCAN single point with band energies (10 atoms, 288 k-points, bands at 66 k-points): 20 s on 4 vCPUs (AMD EPYC).", "r²SCAN single point with band energies, 4 runs (10 atoms, 288 k-points): from 9 s (bands at 150 k-points) to 14 s (bands at 320 k-points) on 16 vCPUs (AMD EPYC), summing to 47 s.", "BoltzTraP2, band interpolation and Boltzmann transport, 3 runs (10 atoms, 5 bands): from 8 s (66 irreducible k-points) to 11 s (345 irreducible k-points) on 4 vCPUs (AMD EPYC), summing to 27 s.", "Together these used 16 vCPU-minutes."]}}